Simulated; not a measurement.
{"defect": "interstitial C", "place": "1.0 Å into the amorphous SiO₂ from interface 2, 4H-SiC(1-100) under SiO₂", "stack": "SiO₂ on 4H-SiC(1-100)", "series": ["interstitial C in a stack of SiO₂ on 4H-SiC(1-100), by its depth at interface 2, 4H-SiC(1-100) under SiO₂"], "model": "The clean cell has 265 atoms and is 12.3 × 10.1 Å in the plane. It repeats 13 Å of 4H-SiC and 12 Å of amorphous SiO₂, with no vacuum. In the plane the 4H-SiC has r²SCAN's lattice constant (a = 3.078 Å). The film is one small, fully bonded network of about 2.2 g/cm³, which stands in for the glass. Interface 1 has seven Si–O, four C–Si and three C–O bonds to the film. Interface 2 has seven Si–O, five C–Si and two C–O bonds to the film. The cell is one of 48 networks that were annealed by switching bonds under a model of springs, with four H atoms on chosen sorts of site. The learned potential PET-MAD relaxed the lowest, and r²SCAN chose among eight for a low energy, a clean gap, a small field in the channel and a usual density. The cell was aged until 47 anneals and pushes with PET-MAD proposed nothing that r²SCAN put 0.01 eV lower. r²SCAN then relaxed its atoms and its period. A real interface has many local structures, and this is only one.", "method": "Plane-wave PAW DFT in our DFT code, with waves that fade out about a cutoff of 510 eV and end at 561, the one k-point (¼, ¼, ¼) and 0.01 eV of Gaussian smearing. The meta-GGA r²SCAN and the screened hybrid HSE06 each relaxed all the atoms, at a fixed lattice. The learned potential PET-MAD, which knows no charge, relaxed 82 starts near this site and proposed 24 forms. Rough neutral single points, and then the relaxed states' orbitals, suggested which charges could be stable with the Fermi level between about -1.6 and 4.7 eV on HSE06's scale below. No charge past ±4 was tried, nor past ±2 in a cell that differs from the clean one only by an O atom or an added H. r²SCAN relaxed the likeliest forms, and some that were built by rule, with the charge +2, +1, 0, −1, −2, −3 or −4. In each charge that it held, it also relaxed any new form among the lowest two that another learned potential found from those forms and 32 or more distortions. That search had two rounds, whose starts and forms are counted together, repeats included. The second had more and other distortions, and handed up to twice as many forms to r²SCAN. HSE06 relaxed the lowest of them and further starts, with the charge +2, +1, 0, −1 or −2. Each charge's lowest state was then solved again, in every functional, with a free spin and a search for lower electronic states. A charge counts only if it stays at the defect. Its periodic images are removed by this study's own solution of Komsa and Pasquarello's model, with a Gaussian charge and a fitted dipole between layers of calculated permittivity, lined up at the far atoms. As a check, HSE06 relaxed each state again in a cell of twice the area, without that search. A layer's band edges are calculated apart, in the same functional on a k-mesh, and lined up by the potential at its inner atoms. They are the bulk material's, and lack a thin layer's confinement, though a monolayer's are those of the lone sheet. A crystal's have r²SCAN's shift from spin–orbit coupling, which nothing else has, and a glass's lie in the tails of its bands. No energy has vibrations or temperature.", "known_errors": "Against 10 measured levels of dangling bonds at Si and SiC under SiO₂, HSE06 was 0.58 eV off on average (28% of the gap). That failed our check, as it did no better between like cases than predicting no change. On Si its +1/0 levels were on average 0.31 eV too low (28%), and its 0/−1 levels 0.13 eV too high (12%). On SiC those of a C adatom over a second-layer C, which may not be the measured centre, were 2.01 eV too high (62%). On the hollow site, which was tried afterwards, its +1/0 level was 0.43 eV too low (13%), and its 0/−1 level 0.92 eV too high (28%). Against 46 measured levels of main-group defects in bulk crystals, placed in the middle of such stacks' channels, HSE06 gave a value for 43, and was 0.13 eV off on average (7% of the gap). That missed our marks, but beat predicting no change between like cases. Against 24 measured levels of transition metals placed likewise, HSE06 was 0.18 eV off on average (13% of the gap). That passed our check. Against 9 measured levels in insulators, which are less surely assigned, HSE06 gave a value for 7, and was 0.54 eV off on average (8% of the insulator's calculated gap), mostly too low. That missed our marks, but beat predicting no change between like cases. Against 36 measured valence offsets at insulators, HSE06 was 0.73 eV off on average (36% of their size), mostly too low. That missed our marks, but beat predicting no change between like cases. HSE06's isotropic hyperfine couplings were a median of 22% from 9 measured ones. That missed our marks, but beat predicting no change between like cases. A 4×4 k-mesh moved r²SCAN's formation energies of seven defects by up to 0.03 eV (about 1%) in a stack on Si that is 12 Å wide, and a Si vacancy's by 0.18 eV (about 5%) in one of 11 Å. The search for forms had one round unless the method says two, and it can miss a lower one, above all in a glass. After one round, a harder search put some charge over 0.1 eV lower in r²SCAN in 18 of 70 random defects, by 0.55 eV on average (19% of those formation energies) and up to 1.3. After two, a third round did so in 8 of 50 others, by 0.47 eV on average (23% of those formation energies) and up to 1.0. A state with fewer than two unpaired electrons had our DFT code's light search for lower electronic states, and its standard one lowered none of 180 such states. In 139 defects, VASP's r²SCAN levels on the same structures differed by 0.02 eV on average (0.8% of the first layer's HSE06 gap).", "notes": ["In HSE06 these atoms have left their sites in the clean stack, by up to 2.2 Å: in charge 0, O252. The energies and levels of such a charge include that rearrangement.", "In HSE06's charge 0 the added atom has pushed one of the stack's own over 2 Å away. The place given is the added atom's, and the trap may lie several Å from it.", "A cell of twice the area moves HSE06's energy of charge 0 by +0.15 eV and −2 by +0.18 eV, so the values aren't converged to better than that.", "The defect may have further levels in its own layer's wider gap, since a charge whose orbital lies in the bands of 4H-SiC can't be kept on it here.", "At a level outside the gap of 4H-SiC, one of the two charges would in time give its carrier to those bands. It stays at the defect here, since this thin cell's gap is wider or its own atoms hold it."], "conventions": "Edges, levels and orbitals count from each functional's own valence edge of 4H-SiC, where that layer comes nearest to the defect. A formation energy has the Fermi level there, and exchanges atoms with graphite. A solid element has its r²SCAN structure, a dense k-mesh, and no spin unless it's Cr, Mn, Fe, Co or Ni. Atoms keep their numbers in the clean stack. The near atoms' places count from the defect's centre, with z across the layers. Each is at its periodic image nearest that, so a bond may cross the cell's edge. An IAO charge is an atom's charge in our DFT code's intrinsic atomic orbitals. A distortion includes any shift of whole layers against each other, which so small a cell can exaggerate.", "band_edges_eV": {"HSE06": {"4H-SiC": {"valence": 0.0, "conduction": 3.13}, "amorphous SiO₂": {"valence": -2.47, "conduction": 5.0}}, "HISS": {"4H-SiC": {"valence": 0.0, "conduction": 3.67}, "amorphous SiO₂": {"valence": -2.79, "conduction": 5.76}}, "TASK": {"4H-SiC": {"valence": 0.0, "conduction": 2.96}, "amorphous SiO₂": {"valence": -2.27, "conduction": 6.22}}, "r²SCAN": {"4H-SiC": {"valence": 0.0, "conduction": 2.6}, "amorphous SiO₂": {"valence": -2.05, "conduction": 4.31}}, "G₀W₀ from HSE06, in the bulk crystal, on HSE06's scale, with no like correction to the defect's levels": {"known_error": "G₀W₀'s edges aren't shown to be better than the hybrids'. It has no vertex terms or vibrations, its gap of Si is 1.41 eV, or 26% over the 1.12 measured at room temperature, and a start from r²SCAN made seven crystals' gaps 6 to 15% narrower.", "4H-SiC": {"valence": -0.68, "conduction": 3.01}}}, "lowest held charges as the Fermi level rises through the gap of 4H-SiC": {"HSE06": ["+2", "0"], "HISS": ["+2", "0"], "TASK": ["+2", "0"], "r²SCAN": ["0"]}, "charge_transition_levels": [{"charges": "+2/+1", "eV": {"HSE06": 0.39, "HISS": 0.53, "TASK": 0.18, "r²SCAN": 0.01}, "against 4H-SiC": {"in the gap": ["HSE06", "HISS", "TASK", "r²SCAN"]}, "in_HSE06": {"both_charges_can_be_the_lowest": false, "mass_weighted_distortion_angstrom_root_u": 2.1, "from the edges of 4H-SiC, eV": {"over_valence": 0.39, "under_conduction": 2.75}, "from the edges of amorphous SiO₂, eV": {"over_valence": 2.86, "under_conduction": 4.61}, "at the fixed atoms of charge +2": {"vertical_level_eV": 1.97, "relaxation_energy_eV": 1.58}, "eV in a cell of twice the area": 0.4}}, {"charges": "+2/0", "eV": {"HSE06": 0.2, "HISS": 0.48, "TASK": 0.01, "r²SCAN": -0.15}, "against 4H-SiC": {"in the gap": ["HSE06", "HISS", "TASK"], "under the valence edge": ["r²SCAN"]}, "in_HSE06": {"both_charges_can_be_the_lowest": true, "mass_weighted_distortion_angstrom_root_u": 14.9, "note": "The two charges differ in their bonds, so the distortion and any relaxation energy include that rebonding, which may have a barrier.", "from the edges of 4H-SiC, eV": {"over_valence": 0.2, "under_conduction": 2.94}, "from the edges of amorphous SiO₂, eV": {"over_valence": 2.67, "under_conduction": 4.8}, "eV in a cell of twice the area": 0.26}}, {"charges": "+1/0", "eV": {"HSE06": 0.01, "HISS": 0.42, "TASK": -0.16, "r²SCAN": -0.31}, "against 4H-SiC": {"in the gap": ["HSE06", "HISS"], "under the valence edge": ["TASK", "r²SCAN"]}, "in_HSE06": {"both_charges_can_be_the_lowest": false, "mass_weighted_distortion_angstrom_root_u": 14.3, "note": "The two charges differ in their bonds, so the distortion and any relaxation energy include that rebonding, which may have a barrier.", "from the edges of 4H-SiC, eV": {"over_valence": 0.01, "under_conduction": 3.13}, "from the edges of amorphous SiO₂, eV": {"over_valence": 2.48, "under_conduction": 4.99}, "at the fixed atoms of charge +1": {"vertical_level_eV": 2.58, "relaxation_energy_eV": 2.57}, "eV in a cell of twice the area": 0.11}}, {"charges": "0/−1", "eV": {"HSE06": 3.97, "HISS": 4.4, "TASK": 3.79, "r²SCAN": 3.47}, "against 4H-SiC": {"over the conduction edge": ["HSE06", "HISS", "TASK", "r²SCAN"]}, "in_HSE06": {"both_charges_can_be_the_lowest": true, "mass_weighted_distortion_angstrom_root_u": 12.4, "note": "The two charges differ in their bonds, so the distortion and any relaxation energy include that rebonding, which may have a barrier.", "from the edges of 4H-SiC, eV": {"over_valence": 3.97, "under_conduction": -0.83}, "from the edges of amorphous SiO₂, eV": {"over_valence": 6.44, "under_conduction": 1.03}, "at the fixed atoms of charge −1": {"vertical_level_eV": 1.92, "relaxation_energy_eV": 2.05}, "eV in a cell of twice the area": 3.91}}, {"charges": "−1/−2", "eV": {"HSE06": 4.07, "HISS": 4.68, "TASK": 3.83, "r²SCAN": 3.41}, "against 4H-SiC": {"over the conduction edge": ["HSE06", "HISS", "TASK", "r²SCAN"]}, "in_HSE06": {"both_charges_can_be_the_lowest": true, "mass_weighted_distortion_angstrom_root_u": 1.7, "from the edges of 4H-SiC, eV": {"over_valence": 4.07, "under_conduction": -0.93}, "from the edges of amorphous SiO₂, eV": {"over_valence": 6.54, "under_conduction": 0.93}, "at the fixed atoms of charge −2": {"vertical_level_eV": 3.46, "relaxation_energy_eV": 0.6}, "eV in a cell of twice the area": 4.15}}], "U = E(q+1) + E(q−1) − 2E(q), in eV, by q": {"+1": {"HSE06": -0.38, "HISS": -0.11, "TASK": -0.34, "r²SCAN": -0.31}, "0": {"HSE06": 3.96, "HISS": 3.98, "TASK": 3.95, "r²SCAN": 3.78}, "−1": {"HSE06": 0.1, "HISS": 0.27, "TASK": 0.04, "r²SCAN": -0.06}}, "charge_states": [{"charge": "+2", "formation_energy_eV": {"HSE06": 0.76, "HISS": 0.28, "r²SCAN": 1.4}, "in_HSE06": {"net_spin_moment_mu_B": 0, "atoms": [{"atom": "C266", "bonds_angstrom": {"O234": 1.183, "C6": 1.281}, "bond_angles_degrees": [170.4], "iao_charge": 0.52}, {"atom": "C6", "bonds_angstrom": {"C266": 1.281, "Si18": 1.983, "Si23": 2.047, "Si4": 2.065}, "bond_angles_degrees": [99.3, 100.9, 108.9, 112.4, 112.5, 122.1], "iao_charge": -0.68, "iao_charge_in_the_clean_stack": -0.58}, {"atom": "O234", "bonds_angstrom": {"C266": 1.183, "Si168": 1.848}, "bond_angles_degrees": [118.9], "iao_charge": -0.32, "iao_charge_in_the_clean_stack": -0.66}], "new_bonds_angstrom": {"C6–C266": 1.28, "O234–C266": 1.18}, "broken_bonds_angstrom": {"C6–O234": 2.45}, "largest_move_of_a_host_atom_angstrom": {"within 5 Å": 0.86, "beyond": 0.63}, "localised_orbitals": [{"eV": 1.6, "spin": "both", "filling": 0.0, "share_on_the_near_atoms": 0.83, "largest_shares": {"C266": 0.38, "C6": 0.12, "O234": 0.11, "Si18": 0.08}}, {"eV": 2.05, "spin": "both", "filling": 0.0, "share_on_the_near_atoms": 0.79, "largest_shares": {"C266": 0.34, "O234": 0.13, "C6": 0.1, "Si23": 0.09}}], "included_correction_for_periodic_images_eV": 0.56, "near_atoms_angstrom": {"C266": [0.3, -0.23, 0.09], "O234": [0.74, -0.07, -1.0], "C6": [0.0, -0.55, 1.29], "O248": [0.14, 2.47, -0.18], "Si18": [-1.61, 0.16, 2.19], "Si23": [1.66, 0.18, 2.24], "Si4": [0.0, -2.61, 1.17], "Si168": [2.4, -0.76, -1.42], "O213": [-0.03, -2.88, -0.43], "Si182": [-3.01, 0.49, -0.51], "Si196": [-1.35, 2.76, 0.48], "O252": [3.13, -0.33, -0.07], "C5": [-3.02, -0.46, 1.15], "O201": [-0.44, -1.76, -2.84], "C8": [3.1, -0.62, 1.33], "O241": [1.94, -2.19, -1.92], "Si191": [0.4, -2.86, -2.02]}}, "change of HSE06's formation energy in a cell of twice the area, eV": 0.04, "higher_forms_without_the_electronic_search": {"r²SCAN": [{"eV_higher": 0.23, "net_spin_moment_mu_B": 0, "new_bonds_angstrom": {"C6–C266": 1.33, "H164–Si168": 1.77, "O234–C266": 1.14}, "broken_bonds_angstrom": {"C6–O234": 2.47, "Si168–O234": 2.7}}, {"eV_higher": 0.76, "net_spin_moment_mu_B": 0, "new_bonds_angstrom": {"C6–C266": 1.41, "O234–C266": 1.25, "O248–C266": 1.52}, "broken_bonds_angstrom": {"C6–O234": 2.4}}, {"eV_higher": 3.42, "net_spin_moment_mu_B": 0, "new_bonds_angstrom": {"Si193–C266": 1.97, "O248–C266": 1.12}, "broken_bonds_angstrom": {"Si193–O248": 3.05, "Si196–O248": 2.93}}]}}, {"charge": "+1", "formation_energy_eV": {"HSE06": 1.15, "HISS": 0.82, "r²SCAN": 1.4}, "in_HSE06": {"net_spin_moment_mu_B": 1, "atoms": [{"atom": "C266", "bonds_angstrom": {"O234": 1.232, "C6": 1.384}, "bond_angles_degrees": [136.6], "iao_charge": 0.36}, {"atom": "C6", "bonds_angstrom": {"C266": 1.384, "Si18": 1.923, "Si23": 1.94, "Si4": 1.967}, "bond_angles_degrees": [104.9, 108.6, 109.0, 109.6, 111.9, 112.5], "iao_charge": -0.79, "iao_charge_in_the_clean_stack": -0.58}, {"atom": "O234", "bonds_angstrom": {"C266": 1.232, "Si168": 1.731}, "bond_angles_degrees": [134.6], "iao_charge": -0.42, "iao_charge_in_the_clean_stack": -0.66}], "new_bonds_angstrom": {"C6–C266": 1.38, "O234–C266": 1.23}, "broken_bonds_angstrom": {"C6–O234": 2.43}, "largest_move_of_a_host_atom_angstrom": {"within 5 Å": 0.83, "beyond": 0.58}, "hirshfeld_spins": {"C266": 0.54, "O234": 0.11, "C6": 0.1}, "hyperfine_couplings_MHz": [{"atom": "C266", "isotope": "C-13", "isotropic": 452.1, "principal_values": [383.2, 392.2, 580.7]}, {"atom": "O234", "isotope": "O-17", "isotropic": -96.2, "principal_values": [-126.0, -84.8, -78.0]}, {"atom": "C6", "isotope": "C-13", "isotropic": 58.9, "principal_values": [43.7, 49.3, 83.6]}, {"atom": "Si18", "isotope": "Si-29", "isotropic": -56.1, "principal_values": [-64.8, -51.8, -51.7]}], "localised_orbitals": [{"eV": 2.31, "spin": "down", "filling": 0.0, "share_on_the_near_atoms": 0.89, "largest_shares": {"C266": 0.48, "C6": 0.1, "O234": 0.08}}, {"eV": 2.55, "spin": "up", "filling": 0.0, "share_on_the_near_atoms": 0.84, "largest_shares": {"C266": 0.43, "O234": 0.14, "C6": 0.07}}, {"eV": 2.98, "spin": "down", "filling": 0.0, "share_on_the_near_atoms": 0.75, "largest_shares": {"C266": 0.37, "O234": 0.11, "Si23": 0.07, "C6": 0.07}}], "included_correction_for_periodic_images_eV": 0.15, "near_atoms_angstrom": {"C266": [-0.01, -0.02, 0.02], "O234": [0.69, -0.06, -0.99], "C6": [0.03, -0.55, 1.3], "O248": [0.16, 2.52, -0.19], "Si18": [-1.54, 0.13, 2.17], "Si168": [2.26, -0.7, -1.35], "Si23": [1.61, 0.13, 2.2], "Si4": [0.02, -2.51, 1.18], "O213": [-0.05, -2.88, -0.41], "Si182": [-3.0, 0.49, -0.51], "Si196": [-1.34, 2.76, 0.48], "O252": [3.13, -0.33, -0.07], "C5": [-3.01, -0.46, 1.15], "O201": [-0.47, -1.77, -2.85], "C8": [3.1, -0.62, 1.34], "O241": [1.91, -2.17, -1.9], "Si191": [0.39, -2.85, -1.99]}}, "change of HSE06's formation energy in a cell of twice the area, eV": 0.05, "higher_forms_without_the_electronic_search": {"r²SCAN": [{"eV_higher": 2.9, "net_spin_moment_mu_B": 1, "new_bonds_angstrom": {"Si193–C266": 1.9, "O248–C266": 1.21}, "broken_bonds_angstrom": {"Si193–O248": 2.84}}, {"eV_higher": 2.97, "net_spin_moment_mu_B": 1, "new_bonds_angstrom": {"Si196–C266": 1.92, "O248–C266": 1.21}, "broken_bonds_angstrom": {"Si196–O248": 2.9}}]}}, {"charge": "0", "formation_energy_eV": {"HSE06": 1.16, "HISS": 1.24, "r²SCAN": 1.09}, "in_HSE06": {"net_spin_moment_mu_B": 0, "atoms": [{"atom": "C266", "bonds_angstrom": {"O234": 1.218, "O252": 1.295, "C6": 1.444}, "bond_angles_degrees": [113.8, 122.4, 123.7], "iao_charge": 0.58}, {"atom": "C6", "bonds_angstrom": {"C266": 1.444, "Si23": 1.877, "Si18": 1.903, "Si4": 1.921}, "bond_angles_degrees": [104.3, 106.0, 109.1, 110.9, 112.4, 113.6], "iao_charge": -0.87, "iao_charge_in_the_clean_stack": -0.58}, {"atom": "O234", "bonds_angstrom": {"C266": 1.218, "Si182": 1.949}, "bond_angles_degrees": [149.4], "iao_charge": -0.47, "iao_charge_in_the_clean_stack": -0.66}, {"atom": "C8", "bonds_angstrom": {"Si7": 1.901, "Si168": 1.915, "Si23": 1.929, "Si11": 1.956}, "bond_angles_degrees": [97.9, 100.6, 106.4, 106.9, 110.4, 133.7], "iao_charge": -1.08, "iao_charge_in_the_clean_stack": -0.58}, {"atom": "O252", "bonds_angstrom": {"C266": 1.295, "Si168": 1.656}, "bond_angles_degrees": [127.9], "iao_charge": -0.56, "iao_charge_in_the_clean_stack": -0.66}, {"atom": "Si168", "bonds_angstrom": {"O262": 1.576, "O241": 1.651, "O252": 1.656, "C8": 1.915}, "bond_angles_degrees": [99.6, 100.5, 102.3, 109.2, 118.1, 122.2], "iao_charge": 1.65, "iao_charge_in_the_clean_stack": 1.77}], "new_bonds_angstrom": {"C6–C266": 1.44, "C8–Si168": 1.92, "Si182–O234": 1.95, "O234–C266": 1.22, "O252–C266": 1.3}, "broken_bonds_angstrom": {"C6–O234": 2.35, "C8–O252": 2.79, "Si168–O234": 3.62}, "largest_move_of_a_host_atom_angstrom": {"within 5 Å": 2.22, "beyond": 0.57}, "included_correction_for_periodic_images_eV": 0.0, "near_atoms_angstrom": {"C266": [0.0, 0.0, 0.0], "O234": [-1.02, 0.3, -0.59], "O252": [1.08, 0.29, -0.65], "C6": [0.02, -0.54, 1.34], "Si168": [2.48, -0.59, -0.74], "Si18": [-1.56, 0.12, 2.15], "Si23": [1.6, 0.1, 2.13], "O248": [0.1, 2.67, -0.2], "Si4": [-0.01, -2.46, 1.24], "O213": [-0.12, -2.87, -0.34], "Si182": [-2.96, 0.54, -0.58], "O201": [-0.44, -1.59, -2.65], "O241": [1.94, -1.94, -1.53], "Si196": [-1.4, 2.82, 0.45], "Si191": [0.47, -2.66, -1.84], "C5": [-3.04, -0.46, 1.13], "C8": [3.05, -0.64, 1.09], "O262": [3.3, 0.3, -1.74], "Si7": [3.11, -2.53, 1.3], "Si11": [4.59, 0.09, 2.05]}}, "change of HSE06's formation energy in a cell of twice the area, eV": 0.15, "higher_forms_without_the_electronic_search": {"r²SCAN": [{"eV_higher": 0.84, "net_spin_moment_mu_B": 0, "new_bonds_angstrom": {"C6–C266": 1.49, "Si168–C266": 1.93, "O234–C266": 1.22}, "broken_bonds_angstrom": {"C6–O234": 2.36, "Si168–O234": 2.67}}, {"eV_higher": 1.23, "net_spin_moment_mu_B": 0, "new_bonds_angstrom": {"C6–C266": 1.45, "O234–C266": 1.31}, "broken_bonds_angstrom": {"C6–O234": 2.38}}, {"eV_higher": 1.64, "net_spin_moment_mu_B": 0, "new_bonds_angstrom": {"C6–C266": 1.47, "Si168–C266": 1.92, "Si193–O234": 1.95, "O234–C266": 1.26}, "broken_bonds_angstrom": {"C6–O234": 2.41, "Si168–O234": 2.33}}, {"eV_higher": 4.5, "net_spin_moment_mu_B": 0, "new_bonds_angstrom": {"Si193–C266": 1.9, "O248–C266": 1.29}, "broken_bonds_angstrom": {"Si193–O248": 2.76}}]}}, {"charge": "−1", "formation_energy_eV": {"HSE06": 5.13, "HISS": 5.64, "r²SCAN": 4.57}, "in_HSE06": {"net_spin_moment_mu_B": 1, "atoms": [{"atom": "C266", "bonds_angstrom": {"O234": 1.315, "C6": 1.525, "Si168": 1.854}, "bond_angles_degrees": [115.6, 118.4, 123.9], "iao_charge": -0.17}, {"atom": "C6", "bonds_angstrom": {"C266": 1.525, "Si23": 1.873, "Si4": 1.909, "Si18": 1.91}, "bond_angles_degrees": [103.5, 105.3, 106.5, 107.9, 113.0, 120.7], "iao_charge": -0.8, "iao_charge_in_the_clean_stack": -0.58}, {"atom": "O234", "bonds_angstrom": {"C266": 1.315, "Si175": 1.968}, "bond_angles_degrees": [137.8], "iao_charge": -0.57, "iao_charge_in_the_clean_stack": -0.66}, {"atom": "Si168", "bonds_angstrom": {"O262": 1.593, "O252": 1.642, "O241": 1.655, "C266": 1.854}, "bond_angles_degrees": [97.6, 107.2, 107.3, 107.9, 117.7, 119.6], "iao_charge": 1.6, "iao_charge_in_the_clean_stack": 1.77}], "new_bonds_angstrom": {"C6–C266": 1.53, "Si168–C266": 1.85, "Si175–O234": 1.97, "O234–C266": 1.32}, "broken_bonds_angstrom": {"C6–O234": 2.41, "Si168–O234": 2.74}, "largest_move_of_a_host_atom_angstrom": {"within 5 Å": 1.44, "beyond": 0.39}, "hirshfeld_spins": {"C266": 0.42, "O234": 0.18, "Si168": 0.08}, "hyperfine_couplings_MHz": [{"atom": "C266", "isotope": "C-13", "isotropic": 65.6, "principal_values": [11.6, 12.4, 172.7]}, {"atom": "O234", "isotope": "O-17", "isotropic": -23.1, "principal_values": [-87.6, 8.2, 10.0]}, {"atom": "Si4", "isotope": "Si-29", "isotropic": -60.8, "principal_values": [-71.6, -55.8, -54.8]}, {"atom": "Si168", "isotope": "Si-29", "isotropic": 40.1, "principal_values": [33.3, 42.1, 44.9]}], "localised_orbitals": [{"eV": 2.42, "spin": "up", "filling": 1.0, "share_on_the_near_atoms": 0.89, "largest_shares": {"C266": 0.42, "O234": 0.19}}], "included_correction_for_periodic_images_eV": 0.14, "near_atoms_angstrom": {"C266": [0.4, -0.21, -0.29], "O234": [-0.65, 0.07, -1.03], "C6": [0.1, -0.55, 1.17], "Si168": [2.0, -0.61, -1.14], "Si18": [-1.47, 0.12, 2.03], "O248": [0.13, 2.61, -0.23], "Si23": [1.56, 0.12, 2.14], "Si4": [0.01, -2.45, 1.18], "O213": [-0.09, -3.02, -0.35], "Si196": [-1.35, 2.78, 0.44], "Si175": [-1.3, -0.32, -2.84], "Si182": [-3.07, 0.53, -0.56], "O252": [3.21, -0.37, -0.06], "C5": [-3.02, -0.46, 1.11], "O241": [1.82, -2.09, -1.85], "O201": [-0.62, -1.83, -2.74], "O262": [2.51, 0.4, -2.26], "Si191": [0.34, -2.83, -1.92], "C8": [3.11, -0.62, 1.35]}}, "change of HSE06's formation energy in a cell of twice the area, eV": 0.1, "higher_forms_without_the_electronic_search": {"r²SCAN": [{"eV_higher": 0.23, "net_spin_moment_mu_B": 1, "new_bonds_angstrom": {"C6–C266": 1.5, "Si182–C266": 2.15, "O234–C266": 1.39}, "broken_bonds_angstrom": {"C6–O234": 2.43}}, {"eV_higher": 0.45, "net_spin_moment_mu_B": 1, "new_bonds_angstrom": {"Si174–C266": 1.85, "O234–C266": 1.37, "O255–C266": 1.35}, "broken_bonds_angstrom": {"C6–O234": 3.51, "Si174–O255": 2.65}}, {"eV_higher": 0.61, "net_spin_moment_mu_B": 1, "new_bonds_angstrom": {"C6–C266": 1.52, "Si168–C266": 1.84, "Si193–O234": 1.79, "O234–C266": 1.37}, "broken_bonds_angstrom": {"C6–O234": 2.5}}, {"eV_higher": 2.06, "net_spin_moment_mu_B": 1, "new_bonds_angstrom": {"Si168–C266": 1.83, "Si175–C266": 2.0, "O234–C266": 1.38}, "broken_bonds_angstrom": {"Si168–O234": 2.84}}]}}, {"charge": "−2", "formation_energy_eV": {"HSE06": 9.2, "HISS": 10.31, "r²SCAN": 7.98}, "in_HSE06": {"net_spin_moment_mu_B": 0, "atoms": [{"atom": "C266", "bonds_angstrom": {"O234": 1.393, "C6": 1.523, "Si168": 1.805}, "bond_angles_degrees": [112.5, 117.1, 125.5], "iao_charge": -0.41}, {"atom": "C6", "bonds_angstrom": {"C266": 1.523, "Si23": 1.852, "Si4": 1.881, "Si18": 1.89}, "bond_angles_degrees": [99.6, 105.7, 106.4, 109.0, 114.1, 122.0], "iao_charge": -0.79, "iao_charge_in_the_clean_stack": -0.58}, {"atom": "O234", "bonds_angstrom": {"C266": 1.393, "Si175": 1.821}, "bond_angles_degrees": [138.1], "iao_charge": -0.66, "iao_charge_in_the_clean_stack": -0.66}, {"atom": "Si168", "bonds_angstrom": {"O262": 1.609, "O252": 1.656, "O241": 1.681, "C266": 1.805}, "bond_angles_degrees": [96.6, 103.8, 109.4, 111.4, 116.7, 118.4], "iao_charge": 1.54, "iao_charge_in_the_clean_stack": 1.77}], "new_bonds_angstrom": {"C6–C266": 1.52, "Si168–C266": 1.8, "Si175–O234": 1.82, "O234–C266": 1.39}, "broken_bonds_angstrom": {"C6–O234": 2.42, "Si168–O234": 2.74}, "largest_move_of_a_host_atom_angstrom": {"within 5 Å": 1.46, "beyond": 0.43}, "localised_orbitals": [{"eV": 3.63, "spin": "both", "filling": 1.0, "share_on_the_near_atoms": 0.82, "largest_shares": {"C266": 0.37, "O234": 0.13}}], "included_correction_for_periodic_images_eV": 0.56, "near_atoms_angstrom": {"C266": [0.46, -0.15, -0.25], "O234": [-0.65, 0.11, -1.05], "C6": [0.08, -0.56, 1.16], "Si168": [1.99, -0.6, -1.1], "Si18": [-1.45, 0.12, 2.03], "Si23": [1.53, 0.13, 2.09], "O248": [0.09, 2.67, -0.26], "Si4": [0.0, -2.44, 1.17], "Si175": [-1.24, -0.29, -2.72], "O213": [-0.09, -3.05, -0.35], "Si196": [-1.38, 2.79, 0.44], "Si182": [-3.07, 0.53, -0.54], "C5": [-3.02, -0.46, 1.12], "O252": [3.27, -0.41, -0.06], "O201": [-0.59, -1.82, -2.73], "O241": [1.86, -2.09, -1.86], "Si191": [0.38, -2.81, -1.9], "O262": [2.54, 0.37, -2.25], "C8": [3.1, -0.62, 1.34]}}, "change of HSE06's formation energy in a cell of twice the area, eV": 0.18, "higher_forms_without_the_electronic_search": {"r²SCAN": [{"eV_higher": 0.08, "net_spin_moment_mu_B": 0, "new_bonds_angstrom": {"C6–C266": 1.52, "Si168–C266": 1.82, "Si175–O234": 1.85, "O234–C266": 1.38}, "broken_bonds_angstrom": {"C6–O234": 2.42, "Si168–O234": 2.74}}, {"eV_higher": 0.51, "net_spin_moment_mu_B": 0, "new_bonds_angstrom": {"C6–C266": 1.5, "Si182–C266": 2.0, "O234–C266": 1.44}, "broken_bonds_angstrom": {"C6–O234": 2.43}}, {"eV_higher": 0.71, "net_spin_moment_mu_B": 0, "new_bonds_angstrom": {"C6–C266": 1.56, "Si23–O234": 1.92, "Si168–C266": 1.81, "Si193–O234": 1.78, "O234–C266": 1.51}, "broken_bonds_angstrom": {"C6–O234": 2.34}}, {"eV_higher": 2.41, "net_spin_moment_mu_B": 0, "new_bonds_angstrom": {"Si168–C266": 1.79, "Si175–C266": 1.96, "O234–C266": 1.41}, "broken_bonds_angstrom": {"Si168–O234": 2.83}}]}}], "to_add_to_HSE06's_formation_energies_eV": {"with C from 4H-SiC that is in equilibrium with the element Si": 0.55}, "charges_tried_and_not_held": {"r²SCAN": {"−3": "an electron lay in the stack's own empty states, wholly or in part", "−4": "an electron lay in the stack's own empty states, wholly or in part"}}, "agreement_of_the_functionals": {"formation_energies_of_one_sign": "5 of 5"}, "run_times": ["r²SCAN relaxation in our DFT code, 39 runs (265 to 266 atoms): 40 to 891 s each on 16 vCPUs (AMD EPYC, AMD EPYC 9755, Intel Xeon, Intel Xeon 6975P-C).", "search of the defect's forms with the learned potential PET-MAD, 2 runs (266 atoms): 680 to 738 s each on 16 vCPUs (Intel Xeon).", "r²SCAN single point with a search for lower states in our DFT code, 7 runs (265 to 266 atoms): 95 to 412 s each on 16 vCPUs (AMD EPYC, Intel Xeon).", "r²SCAN rough single points on the proposed forms in our DFT code, 4 runs (266 atoms): 59 to 114 s each on 16 vCPUs (AMD EPYC, Intel Xeon, Intel Xeon 6975P-C).", "relaxations with a learned potential, and not DFT, 10 runs (266 atoms): 8 to 18 s each on one shared H100.", "HSE06 relaxation in our DFT code, 6 runs (265 to 266 atoms): 244 to 1,097 s each on 16 vCPUs (AMD EPYC, Intel Xeon).", "HSE06 single point with a search for lower states in our DFT code (265 atoms): 29 s on one H200.", "HSE06 single point with a search for lower states in our DFT code, 9 runs (266 atoms): 426 to 3,412 s each on 32 vCPUs (AMD EPYC, Intel Xeon).", "HISS single point with a search for lower states in our DFT code, 5 runs (266 atoms): 419 to 808 s each on 32 vCPUs (AMD EPYC, Intel Xeon).", "HISS single point with a search for lower states in our DFT code (265 atoms): 60 s on one H100.", "TASK single point with a search for lower states in our DFT code, 6 runs (265 to 266 atoms): 78 to 279 s each on 16 vCPUs (AMD EPYC, Intel Xeon).", "HSE06 relaxation in our DFT code, 3 runs (530 to 531 atoms): 26 to 66 s each on one H100.", "HSE06 relaxation in our DFT code, 3 runs (531 atoms): 629 to 1,526 s each on 32 vCPUs (AMD EPYC, Intel Xeon)."]}